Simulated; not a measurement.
{"formula": "Mn2PtAu4", "space_group": "C2/m", "property": "Bader charges", "method": {"name": "r²SCAN, with Bader's analysis of the density", "program": "our DFT code", "known_error": "In our tests on over 100 crystals, our DFT code's and VASP's mean charges of an element differed by 0.01 e in the median, and by about 0.3 e at most, in perchlorates, where our DFT code's match a calculation with all the electrons."}, "notes": ["Sites are numbered by element in the order of the structure's list, and are given only where an element's atoms differ by 0.05 e or more.", "A Bader charge is not an oxidation state: in a salt it's usually smaller, and in an alloy it also counts how the atoms share the space.", "Our own script averages the atoms' charges, and gives any maximum of the density on a bond between two like atoms of a non-metal or metalloid to those atoms.", "Electrons between the atoms, as in an electride, count as an atom's unless the density has a maximum there.", "The values leave out spin–orbit coupling.", "The remaining notes are on the crystal's structure and ground state.", "r²SCAN can give a metal moments that are too large, or that the real one lacks, and can choose the wrong order."], "values": {"mean_charges_e": {"Mn": 1.06, "Pt": -0.54, "Au": -0.4}, "charges_of_unlike_sites_e": {"Au1": -0.46, "Au2": -0.34}, "mean_basin_volumes_Å3": {"Mn": 10.9, "Pt": 18.6, "Au": 18.7}}, "structure": {"cell": {"a": 9.264, "b": 3.891, "c": 6.436, "beta": 96.8}, "sites": [["Mn", "4i", 0.4275, 0, 0.2707], ["Pt", "2a", 0, 0, 0], ["Au", "4i", 0.136, 0, 0.4298], ["Au", "4i", 0.2847, 0, 0.8551]], "relaxed_in": "r²SCAN", "starting_structure": "a calculated one from the Alexandria database"}, "ground_state": {"method": "r²SCAN", "program": "our DFT code", "energy_above_hull_meV_per_atom": 60, "magnetic_order": "ferromagnetic"}, "run_times": {"this_property": ["Our DFT code, r²SCAN single point with Bader charges (7 atoms, 784 k-points, spin-polarised): 57 s on 16 vCPUs (AMD EPYC)."]}}